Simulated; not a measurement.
{"formula": "FeV2O6", "space_group": "C2/c", "property": "electronic permittivity and Born charges", "method": {"name": "HSE06 perturbation theory, with the ions held, on the structure from r²SCAN+U (U = 2.5 eV on Fe and 1 eV on V), in its magnetic order", "program": "dft", "known_error": "In our tests of HSE06 on 15 magnetic insulators, beside four in which it gave no value or didn't finish, the electronic permittivity was typically 6% from the measured one, and no crystal's mean error was much over 10%, except in two compounds of Eu, whose values were 20 and 51% too high."}, "notes": ["The indices and the reflectance, at normal incidence, hold well below the gap and above the vibrations, and the polarisability is by Clausius and Mossotti's relation. A single permittivity is a mean over directions, and the single index and the reflectance follow from the mean electronic permittivity. The principal indices are listed lowest first, and the birefringence is their spread.", "Tensors have x along a and y in the plane of a and b, and a Born tensor is that of the atom at its site's listed position, with a row for each direction of the field. An element's sites are numbered in the structure's order.", "The structure's stability wasn't tested in HSE06.", "The remaining notes are on the crystal's structure and ground state.", "In our tests on oxides, the gap in r²SCAN with a U missed measured ones by 0.5 eV on average, and was about as often too wide as too narrow.", "r²SCAN+U can choose the wrong magnetic order, or give one to a crystal that really has none."], "caution": "Some of these results are doubtful; see the notes after them.", "structure": {"cell": {"a": 9.964, "b": 9.056, "c": 5.803, "beta": 110.42}, "sites": [["Fe", "4e", 0, 0.086, 0.25], ["V", "8f", 0.2021, 0.4101, 0.2413], ["O", "8f", 0.1177, 0.0797, 0.647], ["O", "8f", 0.1388, 0.4917, 0.946], ["O", "8f", 0.1458, 0.238, 0.2225]], "relaxed_in": "r²SCAN+U (U = 2.5 eV on Fe and 1 eV on V)", "starting_structure": "a calculated one from the Materials Project"}, "values": {"electronic_permittivity": 4.3, "refractive_index": 2.07, "principal_refractive_indices": [2.057, 2.058, 2.108], "birefringence": 0.051, "reflectance_below_the_gap": 0.122, "electronic_polarisability_Å3_per_formula_unit": 15.4, "electronic_permittivity_tensor": [[4.37, 0, -0.1], [0, 4.23, 0], [-0.1, 0, 4.31]], "born_charges_e": [{"site": "Fe", "mean": 2.71, "tensor": [[3.18, 0, 0.23], [0, 2.79, 0], [0.31, 0, 2.15]]}, {"site": "V", "mean": 4.57, "tensor": [[4.01, 0.71, -0.75], [0.12, 4.09, -0.15], [-0.67, 0.37, 5.6]]}, {"site": "O1", "mean": -1.8, "tensor": [[-2.93, -0.44, -0.76], [-0.5, -1.06, 0.19], [-0.62, 0, -1.42]]}, {"site": "O2", "mean": -2.42, "tensor": [[-1.31, -0.84, 1.33], [-0.62, -1.51, 1.63], [1.25, 2.24, -4.45]]}, {"site": "O3", "mean": -1.7, "tensor": [[-1.36, -1.36, 0.07], [-0.86, -2.93, 0.04], [-0.11, -0.42, -0.81]]}]}, "ground_state": {"method": "r²SCAN+U", "program": "dft", "energy_above_hull_meV_per_atom": 15, "magnetic_order": "antiferromagnetic"}, "notes_on_the_results": {"notes": ["Where the gap without exact exchange is narrow or closed, as it is here, HSE06's electronic permittivity can be far off."]}, "run_times": {"this_property": ["HSE06 single point (36 atoms, 20 k-points, spin-polarised): 21 min on 16 vCPUs (Intel Xeon 6975P-C).", "HSE06 DFPT permittivity and Born charges with their ground state (36 atoms, 20 k-points, further k-points of its own for the field's response, spin-polarised): 13 min on 32 vCPUs (AMD EPYC).", "Together these used 13 vCPU-hours."]}}